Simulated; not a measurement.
{"formula": "K5AuP2", "space_group": "P6_3/mmc", "property": "Seebeck coefficient against doping and temperature", "of": {"carriers": "electrons"}, "method": {"name": "Boltzmann equation at a constant relaxation time, on r²SCAN's bands with spin–orbit coupling and without rVV10", "program": "The DFT code and BoltzTraP2 26.3.1", "known_error": "In our tests on 18 doped crystals with gaps under 1 eV in r²SCAN, it missed 76 measured coefficients by 24 μV/K in the median, and nine in ten by under 100. Our checks add no k-points between the lines that a note describes, so a value can occasionally be off by several times what they show, above all where many bands cross near an edge, as in a supercell."}, "notes": ["Each mass is that of one parabolic band with as many electrons and the same conductivity or Seebeck coefficient. Those are of the electrons alone, and count the undoped crystal's own among them.", "The values without an axis are for grains of all orientations side by side.", "While one sign of carrier conducts, the coefficient depends on how the relaxation time changes with energy, and not on its length. The second set of values has scattering in proportion to the density of states, which in doped crystals missed measurements by more, nearly always falling short, and sometimes had the wrong sign.", "Doping only moves the Fermi level in the static crystal's bands, which is crude at 10²¹ per cm³. Phonon drag and polarons are left out, and whether the crystal can be so doped or so heated isn't calculated."], "caution": "Some of these results are doubtful; see the notes after them.", "structure": {"cell": {"a": 5.597, "c": 18.645}, "sites": [["K", "2c", "1/3", "2/3", 0.25], ["K", "4e", 0, 0, 0.1466], ["K", "4f", "1/3", "2/3", 0.049], ["Au", "2d", "1/3", "2/3", 0.75], ["P", "4f", "1/3", "2/3", 0.6221]], "relaxed_in": "r²SCAN+rVV10", "starting_structure": "a measured one from the Crystallography Open Database"}, "values": {"net_doping_per_cm3": [1e+18, 1e+19, 1e+20, 1e+21], "seebeck_coefficient_microvolt_per_K": {"300 K": [-357, -172, -50, null], "600 K": [-449, -256, -98, null], "900 K": [-447, -312, -143, null]}, "seebeck_coefficient_with_scattering_by_density_of_states_microvolt_per_K": {"300 K": [-311, -131, null, null], "600 K": [-397, -206, null, null], "900 K": [-412, -253, -81, null]}, "seebeck_coefficient_by_axis_microvolt_per_K": {"a": {"300 K": [-356, -171, -49, null], "600 K": [-447, -254, -94, null], "900 K": [-425, -306, -135, null]}, "c": {"300 K": [-359, -173, null, null], "600 K": [-452, -259, null, null], "900 K": [-471, -319, null, null]}}, "conductivity_over_relaxation_time_1e18_per_ohm_m_s": {"300 K": [0.081, 0.8, 7.1, null], "600 K": [0.077, 0.76, 6.9, null], "900 K": [0.11, 0.71, 6.4, null]}, "conductivity_over_relaxation_time_by_axis_1e18_per_ohm_m_s": {"a": {"300 K": [0.065, 0.64, 5.5, null], "600 K": [0.061, 0.6, 5.3, null], "900 K": [0.087, 0.55, 4.8, null]}, "c": {"300 K": [0.11, 1.1, 10, null], "600 K": [0.11, 1.1, 10, null], "900 K": [0.16, 1.0, null, null]}}, "undoped_seebeck_coefficient_microvolt_per_K": {"600 K": -637, "900 K": -445}, "undoped_seebeck_coefficient_with_scattering_by_density_of_states_microvolt_per_K": {"600 K": -700, "900 K": -456}, "undoped_seebeck_coefficient_by_axis_microvolt_per_K": {"a": {"600 K": -572, "900 K": -396}, "c": {"600 K": -716, "900 K": -501}}, "undoped_conductivity_over_relaxation_time_1e18_per_ohm_m_s": {"600 K": 0.0024, "900 K": 0.068}, "undoped_conductivity_over_relaxation_time_by_axis_1e18_per_ohm_m_s": {"a": {"600 K": 0.002, "900 K": 0.054}, "c": {"600 K": 0.0032, "900 K": 0.094}}, "undoped_carriers_of_each_sign_per_cm3": {"600 K": 2.9e+16, "900 K": 9e+17}, "fermi_level_above_the_conduction_band_bottom_eV": {"300 K": [-0.04, 0.03, 0.21, null], "600 K": [-0.14, -0.01, 0.19, null], "900 K": [-0.23, -0.08, 0.16, null]}, "conductivity_mass_in_electron_masses": {"300 K": [0.35, 0.35, 0.4, null], "600 K": [0.37, 0.37, 0.41, null], "900 K": [0.4, 0.4, 0.44, null]}, "seebeck_mass_in_electron_masses": {"300 K": [0.35, 0.35, 0.37, null], "600 K": [0.36, 0.36, 0.38, null], "900 K": [0.38, 0.38, 0.41, null]}, "highest_power_factor_over_relaxation_time_1e10_W_per_m_K2_s": {"300 K": 2.5, "600 K": 8.6, "900 K": 15}, "doping_at_that_power_factor_per_cm3": {"300 K": 2e+19, "600 K": 6e+20, "900 K": 7e+20}, "seebeck_coefficient_at_that_power_factor_microvolt_per_K": {"300 K": -130, "600 K": -56, "900 K": -76}, "with_a_coefficient_of_at_least_100_microvolt_per_K": {"highest_power_factor_over_relaxation_time_1e10_W_per_m_K2_s": {"600 K": null, "900 K": 14}, "doping_at_that_power_factor_per_cm3": {"600 K": null, "900 K": 3e+20}, "seebeck_coefficient_at_that_power_factor_microvolt_per_K": {"600 K": null, "900 K": -100}}, "gap_of_these_bands_eV": 0.9}, "ground_state": {"method": "r²SCAN+rVV10", "program": "dft", "energy_above_hull_meV_per_atom": 0, "magnetic_order": "none"}, "notes_on_the_results": {"notes": ["The undoped crystal's own electrons and holes change the coefficient by 10 μV/K or more up to 10¹⁸ per cm³ at 900 K, and the second set's often at heavier doping and lower temperature too. Those values hang on the gap, and on giving electrons and holes the same relaxation time. r²SCAN usually makes a gap too narrow. HSE06 gives these bands a gap of 1.23 eV.", "The bands have a gap of 0.90 eV, against a gap of 0.90 eV without spin–orbit coupling.", "The sums count the calculated bands' states within 1.2 eV of the band edges, with BoltzTraP2's limit on the Fermi function's argument (fd._FD_XMAX) set to 60. For the second set, our script finds the mean squared velocity at each energy in bins of 0.005 meV, on up to eight randomly shifted k-meshes.", "BoltzTraP2 interpolated the bands from 180 k-points that symmetry leaves distinct, and misses further points near the edges by about 1 meV. The crystal's lattice planes lie up to 18.6 Å apart, so each k-point near a band edge was put on a line of 16 across the zone, at right angles to those planes. As a check, the sums were repeated with lines of half as many, and with a Fourier series that is smoother from one line to the next, each time with other random shifts. That changes the given tables of Seebeck coefficients and conductivities by 5% or less, with a coefficient's size taken as at least 86 μV/K and at most 500. Any that it changes by over 5%, or doesn't give, is null, as is an axis's coefficient wherever its conductivity is. So is any mass or power factor that rests on one, or itself changes by over 10%, or whose best doping isn't settled.", "The undoped values hang on the gap, and the coefficient above all on the assumption that electrons and holes have the same relaxation time. At 600 K they hold only for a perfect crystal, since a real one's defects can outnumber so few carriers. At 300 K so few carriers cross the gap that they aren't given.", "A Seebeck coefficient is also null where the Fermi level would lie over 0.5 eV beyond the gap, which wasn't calculated.", "The highest power factor is sought among the dopings of 10¹⁷ to 10²¹ per cm³ that give the coefficient the carriers' own sign, and leave the Fermi level within 0.5 eV of the gap. At 600 K it is still rising at one of those limits. At 600 and 900 K its coefficient is under 100 μV/K in size, so the carriers' own conduction of heat would leave a poor thermoelectric.", "The remaining notes are on the crystal's structure and ground state.", "At its size, the gap in r²SCAN+rVV10 is typically 20 to 40% too narrow, by our tests, and can be under half the real one."]}, "run_times": {"this_property": ["r²SCAN single point, 2 runs (16 atoms): 14 s (32 k-points) and 22 s (98 k-points) on 4 vCPUs (AMD EPYC).", "r²SCAN single point with band energies (16 atoms, 72 k-points, bands at 47 k-points): 10 s on 16 vCPUs (AMD EPYC).", "r²SCAN single point with band energies (16 atoms, 72 k-points, bands at 8 k-points): 22 s on 4 vCPUs (AMD EPYC).", "r²SCAN+SOC single point with band energies, 3 runs (16 atoms, 54 k-points): from 22 s (bands at 21 k-points) to 44 s (bands at 55 k-points) on 16 vCPUs (Intel Xeon), summing to 97 s.", "r²SCAN+SOC single point with band energies (16 atoms, 54 k-points, bands at 122 k-points): 64 s on 16 vCPUs (Intel Xeon).", "BoltzTraP2, band interpolation and Boltzmann transport, 3 runs (16 atoms, 12 bands): from 7 s (100 irreducible k-points) to 18 s (180 irreducible k-points) on 4 vCPUs (AMD EPYC), summing to 43 s.", "Together these used 52 vCPU-minutes."]}}